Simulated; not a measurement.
{"formula": "V5CrAl2", "space_group": "I4/mmm", "property": "Bader charges", "method": {"name": "r²SCAN, with Bader's analysis of the density", "program": "our DFT code", "known_error": "In our tests on over 100 crystals, our DFT code's and VASP's mean charges of an element differed by 0.01 e in the median, and by about 0.3 e at most, in perchlorates, where our DFT code's match a calculation with all the electrons."}, "notes": ["A Bader charge is not an oxidation state: in a salt it's usually smaller, and in an alloy it also counts how the atoms share the space.", "Our own script averages the atoms' charges, and gives any maximum of the density on a bond between two like atoms of a non-metal or metalloid to those atoms.", "Electrons between the atoms, as in an electride, count as an atom's unless the density has a maximum there.", "The remaining notes are on the crystal's structure and ground state.", "r²SCAN puts the magnetic metals Cr, Fe and Co too low in energy beside many of their compounds, so one that has been made can seem unstable, most of all where that element is among its competing phases.", "r²SCAN can give a metal moments that are too large, or that the real one lacks, and can choose the wrong order."], "values": {"mean_charges_e": {"V": 0.21, "Cr": -0.51, "Al": -0.28}, "mean_basin_volumes_Å3": {"V": 12.8, "Cr": 14.2, "Al": 15.4}}, "structure": {"cell": {"a": 4.302, "c": 11.774}, "sites": [["V", "2a", 0, 0, 0], ["V", "8g", 0, 0.5, 0.1133], ["Cr", "2b", 0, 0, 0.5], ["Al", "4e", 0, 0, 0.2501]], "relaxed_in": "r²SCAN", "starting_structure": "a calculated one from the Alexandria database"}, "ground_state": {"method": "r²SCAN", "program": "our DFT code", "energy_above_hull_meV_per_atom": 99, "magnetic_order": "antiferromagnetic"}, "repeats": [{"of": "Bader's analysis", "report": ["The program critic2 divided VASP's r²SCAN density of our DFT code's structure among the atoms by Bader's method.", "Bader charges, in e, as each element's mean: V +0.20, Cr −0.49 and Al −0.26.", "Where an element's atoms differ, their charges by site are: V1 +0.15 and V2 +0.21."]}], "run_times": {"this_property": ["Our DFT code, r²SCAN single point with Bader charges (8 atoms, 864 k-points, spin-polarised): 3.9 min on 4 vCPUs (AMD EPYC)."]}}